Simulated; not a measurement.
{"formula": "BaBi2Al4O12", "space_group": "I4/m", "property": "spin–orbit splittings at the band edges", "method": {"name": "r²SCAN with spin–orbit coupling", "program": "dft", "known_error": "In our tests on 11 semiconductors with no atom heavier than tellurium, r²SCAN's split-off energies were typically 5% under the measured ones (in Carrier and Wei, arXiv:cond-mat/0403409), while its gaps are usually too narrow, and its spin splittings have had only one test against measurement (Sakano et al., arXiv:1205.3005)."}, "notes": ["The bands, and so the gap, were made self-consistent with spin–orbit coupling, with no atom moved.", "The crystal has an inversion, which with time reversal keeps every level twofold, so no band's spins are split.", "The remaining notes are on the crystal's structure and ground state.", "The gap in r²SCAN is typically 20 to 30% too narrow, by our tests."], "values": {"r²SCAN_gap_without_the_coupling_eV": 2.31, "r²SCAN_gap_with_the_coupling_eV": 2.34, "valence_top_at": "Γ", "conduction_bottom_at": "Γ", "valence_spin_splitting_meV": 0, "valence_spin_splitting_coefficient_α_eV_Å": 0, "conduction_spin_splitting_meV": 0, "conduction_spin_splitting_coefficient_α_eV_Å": 0}, "structure": {"cell": {"a": 10.027, "c": 9.006}, "sites": [["Ba", "4e", 0, 0, 0.2158], ["Bi", "8h", 0.1562, 0.3523, 0], ["Al", "16i", 0.1506, 0.6693, 0.166], ["O", "8h", 0.1435, 0.8008, 0], ["O", "8h", 0.152, 0.5573, 0], ["O", "16i", 0.0345, 0.3277, 0.1855], ["O", "16i", 0.1589, 0.7988, 0.3279]], "relaxed_in": "r²SCAN", "starting_structure": "a guess, made by putting other elements into another crystal's structure, and relaxing or resizing it with learned potentials"}, "ground_state": {"method": "r²SCAN", "program": "dft", "energy_above_hull_meV_per_atom": 11, "magnetic_order": "none"}, "notes_on_the_results": {"notes": ["Without the coupling, neither edge is a threefold level that lies clear of the other bands, so no split-off energy is given."]}, "run_times": {"this_property": ["r²SCAN+SOC single point with band energies (38 atoms, 3×3×3 k-mesh, with a search for the band edges over many further k-points): 20 s on 16 vCPUs (AMD EPYC)."]}}